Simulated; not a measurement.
{"formula": "AgInTeSe", "space_group": "Cc", "property": "point defect", "of": {"defect": "Te on Se's site"}, "method": {"name": "r²SCAN+rVV10 supercell at one k-point, searched from several starting structures in PBEsol, corrected for its size, and set against HSE06's band edges", "program": "VASP 6.6.1, with our DFT code for the band edges and the permittivity, and pydefect 0.10.1 for the correction"}, "notes": ["An electron that might trap itself beside it wasn't sought. Only the nearest neighbours are listed, so longer bonds may be left out.", "The remaining notes are on the crystal's structure and ground state.", "r²SCAN+rVV10 puts Cu's and Ag's filled d levels too high, so such a compound's gap is typically 0.6 to 1.1 eV too narrow, and can close.", "With spin–orbit coupling a gap in r²SCAN+rVV10 is usually too narrow, so it needn't be nearer the real one than the gap without."], "caution": "Some of these results are doubtful; see the notes after them.", "structure": {"cell": {"a": 8.888, "b": 8.899, "c": 7.527, "beta": 125.23}, "sites": [["Ag", "4a", 0, 0.1396, 0], ["In", "4a", 0.0198, 0.383, 0.4984], ["Te", "4a", 0.135, 0.1214, 0.7482], ["Se", "4a", 0.1362, 0.3796, 0.2495]], "relaxed_in": "r²SCAN+rVV10", "starting_structure": "a calculated one from the Open Quantum Materials Database"}, "values": {"host_band_gap_eV": 0.92, "stable_charges": [0], "transition_levels": [], "formation_energy_with_fermi_level_at_valence_band_top_eV": {"0": 0.03}, "formation_energy_with_fermi_level_in_mid_gap_eV": 0.03, "growth_for_these_energies": {"favours_the_defect": "most", "chemical_potentials_from_elements_at_0_K_eV": {"Te": -0.24, "Se": -0.59}, "in_equilibrium_with": ["the phases into which the crystal would decompose, in its place", "solid Ag₂Te from the Materials Project", "solid AgIn₃Se₅ (structure by analogy)", "solid AgInTe₂ from the Materials Project"]}}, "ground_state": {"method": "r²SCAN+rVV10", "program": "our DFT code", "energy_above_hull_meV_per_atom": 7, "magnetic_order": "none"}, "notes_on_the_results": {"notes": ["Charges from +2 to −2 were calculated, in a supercell of 48 atoms whose images lie 11.7 Å apart. There, at one mean-value k-point, away from Γ, VASP relaxed 13 defect structures with PBEsol, and then, with r²SCAN+rVV10, the best at each charge that the defect held. A relaxation stops, often at its first step in the second functional, once it is predicted to gain under 4 meV more in the first or 8 meV in the second, and that gain is counted. One that runs out of steps may have up to 50 meV left. The size correction (after Kumagai and Oba) uses a static permittivity of 10.3 to 11.2 by axis, from our DFT code's perturbation theory with r²SCAN. That functional gives this crystal a direct gap of only 0.48 eV, so the permittivity is a rough one, from a coarse k-mesh that avoids the points of high symmetry.", "Aligned by the mean electrostatic potential, HSE06's valence-band top lies 0.29 eV below r²SCAN+rVV10's, and its conduction-band bottom 0.20 eV above r²SCAN+rVV10's, whose gap is 0.43 eV with the supercell's settings. These values leave out spin–orbit coupling, which narrows the ground state's gap by 0.10 eV. Unless it is said below, a deep level stays put while those edges move, so its depth changes by that edge's shift.", "The defect is neutral at every Fermi level, with no level in the gap.", "At a charge of 0, it has 2 Ag at 2.74 Å and 2 In at 2.77 Å, where Se had 2 In at 2.61 Å and 2 Ag at 2.64 Å.", "These energies put the crystal 7 meV per atom above its competing phases of other formulas, which is within the functional's error, so it is taken as level with them, which narrows the chemical potentials' range or fixes them."], "on_the_method": {"known_error": "This sort of defect wasn't checked systematically, but donors' levels deeper than 0.1 eV were 0.4 eV from measured ones on average, and anion vacancies' 0.6 eV; formation energies were 0.5 eV off for Schottky and Frenkel pairs, nearly all in halides, and a like calculation of neutral oxygen vacancies was 0.8 eV off."}}, "run_times": {"this_property": ["Our DFT code, r²SCAN single point, 2 runs (8 atoms): 12 s (36 k-points) and 30 s (180 k-points) on 4 vCPUs (AMD EPYC).", "Our DFT code, r²SCAN single point with band energies (8 atoms, 100 k-points, bands at 146 k-points): 18 s on 16 vCPUs (AMD EPYC).", "Our DFT code, r²SCAN single point with band energies (8 atoms, 100 k-points, bands at 5 k-points): 19 s on 4 vCPUs (AMD EPYC).", "Our DFT code, HSE06 single point with band energies (8 atoms, 75 k-points, bands at 1 k-point): 2.7 min on 16 vCPUs (AMD EPYC).", "Our DFT code, HSE06 single point (8 atoms, 75 k-points): 2.3 min on 16 vCPUs (AMD EPYC).", "Our DFT code, r²SCAN single point with band energies (8 atoms, 75 k-points, bands at 4 k-points): 14 s on 4 vCPUs (AMD EPYC).", "Our DFT code, r²SCAN DFPT permittivity and Born charges with their ground state (8 atoms, 32 k-points): 2.3 min on 16 vCPUs (AMD EPYC).", "Our DFT code, r²SCAN DFPT Γ-point phonons with their ground state (8 atoms, 32 k-points): 12 min on 16 vCPUs (AMD EPYC).", "pydefect, finite-size charge corrections, 11 runs: 2 s each on 4 vCPUs (AMD EPYC), summing to 22 s.", "Its runs, timed or not, include those on the perfect crystal, and any on an element, but not those behind its hull of competing phases."]}}